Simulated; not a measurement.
{"material": "amorphous Zn₆₀Ga₄₀ oxide", "nominal_atomic_percent": {"Ga": 18.18, "O": 54.55, "Zn": 27.27}, "how_its_cells_were_made": "The learned potential PET-MAD-S 1.6 cooled 6 melts of about 99 atoms (starting temperature 2700 to 3100 K) at 60 to 68 K/ps, with its pressure corrected to DFT's, to 45% of their starting temperature, and then to 300 K in a few ps. VASP, in r²SCAN+rVV10 without spin, then relaxed each glass's atoms and volume at 0 K. Springs kept the hot anions from pairing. So fast a quench leaves more disorder than a real glass has, and the composition may really crystallise or unmix.", "cells": 6, "density": {"method": "The volume that VASP's r²SCAN+rVV10 gave after the learned potential's quench.", "known_error": "It was 4% from the measured density (root mean square) in 45 oxide glasses and dense films.", "g_per_cm3": 5.31}, "thermal_conductivity": {"method": "Calculated by the harmonic theory of Allen and Feldman, in r²SCAN+rVV10 without spin, by our plane-wave PAW DFT code. That relaxed each cell's atoms again at its volume, to 0.003 eV/Å, and found its force constants by perturbation theory, at 500 eV and Γ. They were interpolated to 4×4×4 wavevectors, with the long-ranged forces of the Born charges. A mode's diffusivity sums its couplings to the others by the heat flux, and we gave that sum's delta function a Gaussian's standard deviation of 0.96 to 1 meV, which is four spacings of the lower half of the modes. The modes have Bose–Einstein statistics, and the structure is frozen at every temperature. Anharmonicity, the long free paths of sound waves, any electrons' heat and a film's interfaces are left out.", "known_error": "It usually reads low, and it failed its check on films. For about 55 bulk oxide glasses at room temperature, it gave a median 0.8 of the measured value, and 0.65 to 1.1 for eight in ten. About a quarter of those were measured as diffusivities, which we multiplied by our own heat capacities. For 19 oxide and nitride films the median was 0.8 too, but that range was 0.5 to 1.6, and it predicted the changes between one laboratory's films no better than assuming none. In–Zn and In–Ga–Zn oxides read 0.45 to 0.75, and no oxide of Hf or Zr could be checked. Other temperatures are nearly unchecked, and the cold values can be much lower still, as Si₃N₄'s was at 100 K.", "numerical_tests": "In tests on three to fourteen oxide cells each, other k-points, a higher cutoff or HSE06 moved the value at 300 K by under 2%. Twice the atoms moved Al₂O₃'s by 2%, and SiO₂'s by −1 ± 8%. VASP's force constants, with our own sum, agreed within 3% in two cells.", "cautions": ["Some of these results are doubtful; see the notes after them."], "at_300_k_w_per_m_k": 0.774, "its_standard_error_over_the_cells": 0.02, "by_cell_at_300_k_w_per_m_k": {"1": 0.824, "2": 0.753, "3": 0.812, "4": 0.722, "5": 0.792, "6": 0.737}, "thermal_diffusivity_at_300_k_mm2_per_s": 0.295, "by_temperature_w_per_m_k": {"100 K": 0.467, "150 K": 0.596, "200 K": 0.679, "250 K": 0.735, "300 K": 0.774, "400 K": 0.821, "500 K": 0.846, "600 K": 0.861}, "notes_on_the_results": {"cautions": ["In cells 3 and 6, the Bragg reflections are near or over our limit for a glass, so there may be some crystalline order."]}}, "minimum_thermal_conductivity": {"method": "Cahill and Pohl's formula, for comparison, with the speeds of sound from Voigt's averages of VASP's r²SCAN+rVV10 elastic constants. For those a learned potential proposed how the ions follow a strain.", "known_error": "For about 75 oxides and nitrides, the value at 300 K was a median 1.0 times the measured one, and 0.7 to 1.6 for eight in ten. Such cells' Young's moduli average about a fifth under the measured ones, so the speeds are probably a tenth low.", "longitudinal_and_transverse_speeds_km_per_s": [5.14, 2.59], "at_300_k_w_per_m_k": 0.96, "at_high_temperature_w_per_m_k": 1.1}, "thermodynamics": {"method": "Our harmonic sums over the same r²SCAN+rVV10 modes of our DFT code, at constant volume.", "known_error": "They weren't checked against measurements. They leave out anharmonicity, expansion, the glass transition and the configurational entropy.", "heat_capacity_j_per_g_k": {"100 K": 0.228, "150 K": 0.325, "200 K": 0.399, "250 K": 0.454, "300 K": 0.494, "400 K": 0.545, "500 K": 0.574, "600 K": 0.591}, "vibrational_entropy_at_300_k_j_per_k_and_mole_of_atoms": 21.9, "zero_point_energy_mev_per_atom": 63.5}, "vibrations": {"method": "Our sums over the same harmonic r²SCAN+rVV10 modes and Allen–Feldman diffusivities of our DFT code, with the cells pooled. A participation ratio is 1 where all atoms share a mode's energy equally.", "known_error": "They weren't checked against measurements. In four cells of various glasses, VASP's wavenumbers agreed within about 5 cm⁻¹ (root mean square). So small a cell describes the lowest band poorly, and overstates a localised mode's participation ratio.", "columns": ["per cent of the modes", "their mean diffusivity in mm²/s", "per cent of the conductivity at 300 K", "their mean participation ratio at Γ", "per cent of the infrared intensity at Γ, by the Born charges of every cell"], "by_wavenumber_per_cm": {"0 to 50": [1.7, 0.879, 6.4, 0.21, 0.2], "50 to 100": [9.9, 0.444, 18.9, 0.32, 1.2], "100 to 150": [13.1, 0.395, 22.0, 0.36, 2.1], "150 to 200": [10.1, 0.366, 15.2, 0.4, 3.6], "200 to 250": [8.1, 0.304, 9.8, 0.41, 3.8], "250 to 300": [7.6, 0.224, 6.4, 0.38, 4.7], "300 to 350": [6.3, 0.175, 4.0, 0.31, 9.3], "350 to 400": [5.5, 0.171, 3.2, 0.25, 11.6], "400 to 450": [4.6, 0.168, 2.5, 0.19, 11.9], "450 to 500": [5.3, 0.172, 2.6, 0.19, 12.9], "500 to 550": [5.8, 0.173, 2.7, 0.19, 11.1], "550 to 600": [6.0, 0.171, 2.4, 0.19, 10.1], "600 to 650": [5.1, 0.17, 1.9, 0.17, 6.3], "650 to 700": [4.9, 0.135, 1.3, 0.13, 5.7], "700 to 750": [3.7, 0.089, 0.6, 0.1, 3.2], "750 to 800": [1.8, 0.05, 0.1, 0.05, 1.8], "800 to 850": [0.4, 0.016, 0.0, 0.03, 0.4], "850 to 900": [0.1, 0.004, 0.0, 0.02, 0.1]}}, "dielectric_response": {"method": "Perturbation theory in r²SCAN+rVV10 by our DFT code, on a shifted 2×2×2 mesh, with the ions' part from the harmonic modes at Γ. One soft mode can dominate that part in a cell, so these are medians over every cell.", "known_error": "These weren't themselves checked against measurements. In 356 oxide cells both constants were a median 2% above those of a method in VASP, whose static constant erred by about 25% against measured oxides. That one was 1.6 to 1.8 times too high for five of nine films with much La or Zr, and only 0.4 to 0.6 of the four highest measured constants, those of Nb₂O₅, SrTa₂O₆, LaLuO₃ and a bismuth borate.", "electronic_dielectric_constant": 3.83, "static_dielectric_constant": 11.6, "mean_born_charges_e": {"Ga": 2.82, "O": -1.99, "Zn": 2.1}}, "run_times": ["r²SCAN+rVV10 relaxation, perturbation theory with a field and Allen–Feldman sums in our DFT code, 6 runs (99 atoms): 533 to 636 s each on 16 vCPUs (AMD EPYC)."]}